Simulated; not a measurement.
{"formula": "CrTiSe4", "space_group": "P2/m", "property": "electric field gradients and quadrupole couplings", "method": {"name": "r²SCAN+rVV10", "program": "dft", "known_error": "In our tests on 74 crystals, none a known magnet or with a U, 83 quadrupole couplings lay typically 10% from the measured ones, but small ones can be far off, and in four salts with nearly degenerate d orbitals Fe's Mössbauer splittings were mostly 1.6 to 3 times too large."}, "notes": ["The gradients are for atoms at rest. Vzz is the tensor's principal value of largest size. A coupling is the size of eQVzz/h, for the isotope's tabulated quadrupole moment Q (Stone, IAEA, INDC(NDS)-0833, 2021). A site's number counts its element's sites in the structure's order.", "The gradients are those of the magnetic state, whose order, uneven filling of the orbitals or slight distortion can give a site a gradient or an asymmetry that the structure's symmetry forbids. Where it makes a site's atoms differ, the largest is given. An NQR line leaves out the hyperfine field of that order, which would split it.", "The remaining notes are on the crystal's structure and ground state.", "Without a U, r²SCAN+rVV10 can turn an insulating sulfide or selenide with moments into a metal, as r²SCAN did GaV₄S₈ in our tests, though most such metals had no gap in HSE06 either.", "r²SCAN+rVV10 can give a metal moments that are too large, or that the real one lacks, and can choose the wrong order."], "caution": "Some of these results are doubtful; see the notes after them.", "values": {"sites": {"Cr": {"Vzz_1e21_V_per_m2": 2.61, "asymmetry": 0.61, "isotope": "53Cr", "quadrupole_coupling_size_MHz": 9.47, "highest_NQR_line_MHz": 5.02}, "Ti": {"Vzz_1e21_V_per_m2": -2.37, "asymmetry": 0.1, "Vzz_axis": "at 48° to its shortest bond (to Se)", "isotope": "49Ti", "quadrupole_coupling_size_MHz": 14.2, "highest_NQR_line_MHz": 3.03}, "Se1": {"Vzz_1e21_V_per_m2": 6.93, "asymmetry": 0.6}, "Se2": {"Vzz_1e21_V_per_m2": -5.74, "asymmetry": 0.12}}}, "structure": {"cell": {"a": 5.997, "b": 3.54, "c": 5.967, "beta": 90.39}, "sites": [["Cr", "1a", 0, 0, 0], ["Ti", "1e", 0.5, 0.5, 0], ["Se", "2m", 0.3309, 0, 0.7446], ["Se", "2n", 0.1615, 0.5, 0.2491]], "relaxed_in": "r²SCAN+rVV10", "starting_structure": "a calculated one, made by putting other elements into a structure from the Materials Project or the Crystallography Open Database and relaxing it with the learned potential PET-OMat"}, "ground_state": {"method": "r²SCAN+rVV10", "program": "dft", "energy_above_hull_meV_per_atom": 25, "magnetic_order": "ferromagnetic"}, "notes_on_the_results": {"notes": ["At Cr, Se1 and Se2, a coarser mesh of k-points may change the gradient by up to a quarter, or by 0.04 × 10²¹ V/m² where it is small."]}, "run_times": {"this_property": ["r²SCAN+rVV10 single point with electric field gradients, 2 runs (6 atoms, spin-polarised): 64 s (1,456 k-points) and 2.0 min (3,060 k-points) on 16 vCPUs (AMD EPYC)."]}}